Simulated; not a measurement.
{"formula": "Na4SeO5", "space_group": "I4", "property": "spin–orbit splittings at the band edges", "method": {"name": "r²SCAN with spin–orbit coupling", "program": "dft", "known_error": "In our tests on 11 semiconductors with no atom heavier than tellurium, r²SCAN's split-off energies were typically 5% under the measured ones (in Carrier and Wei, arXiv:cond-mat/0403409), while its gaps are usually too narrow, and its spin splittings have had only one test against measurement (Sakano et al., arXiv:1205.3005)."}, "notes": ["The bands, and so the gap, were made self-consistent with spin–orbit coupling, with no atom moved.", "Coordinates of k are in the reciprocal axes of the conventional cell.", "The remaining notes are on the crystal's structure and ground state.", "The gap in r²SCAN is typically 20 to 30% too narrow, by our tests."], "caution": "The crystal's structure or ground state is in some doubt; see the notes after the results.", "values": {"r²SCAN_gap_without_the_coupling_eV": 2.08, "r²SCAN_gap_with_the_coupling_eV": 2.08, "valence_top_at": "near k = (0.92, 0.08, 0)", "conduction_bottom_at": "Γ", "valence_spin_splitting_meV": 0, "valence_spin_splitting_coefficient_α_eV_Å": "under 0.05", "conduction_spin_splitting_meV": 0, "conduction_spin_splitting_coefficient_α_eV_Å": "under 0.05"}, "structure": {"cell": {"a": 7.067, "c": 4.869}, "sites": [["Na", "8c", 0.0977, 0.2962, 0], ["Se", "2a", 0, 0, 0.4555], ["O", "2a", 0, 0, 0.1072], ["O", "8c", 0.0728, 0.2373, 0.5207]], "relaxed_in": "r²SCAN", "starting_structure": "a calculated one from the Alexandria database"}, "ground_state": {"method": "r²SCAN", "program": "dft", "energy_above_hull_meV_per_atom": 10, "magnetic_order": "none"}, "notes_on_the_results": {"notes": ["Without the coupling, neither edge is a threefold level that lies clear of the other bands, so no split-off energy is given.", "Spins at the valence edge: the band's two branches lie within 1 meV of each other. Near the zone-boundary point k = (1, 0, 0) they have no splitting that is linear in k, or one with a coefficient under 0.05 eV Å.", "Spins at the conduction edge: the band's two branches lie within 1 meV of each other. Near Γ they have no splitting that is linear in k, or one with a coefficient under 0.05 eV Å. The fit gives about 0.024, which is too small to be resolved here.", "The remaining notes are on the crystal's structure and ground state.", "The crystal lies 10 meV per atom above another structure of this formula, one from the Materials Project in space group P-1."]}, "run_times": {"this_property": ["r²SCAN+SOC single point with band energies (10 atoms, 96 k-points, with a search for the band edges over many further k-points): 19 s on 16 vCPUs (Intel Xeon)."]}}